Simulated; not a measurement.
{"formula": "ZnSiP", "space_group": "C2/m", "property": "electric field gradients and quadrupole couplings", "method": {"name": "r²SCAN", "program": "dft", "known_error": "In our tests on 74 crystals, 83 quadrupole couplings of various elements lay typically 10% from the measured ones, and within 25% four times in five, though small ones can be far off."}, "notes": ["The gradients are for atoms at rest. Vzz is the tensor's principal value of largest size. A coupling is the size of eQVzz/h, for the isotope's tabulated quadrupole moment Q (Stone, IAEA, INDC(NDS)-0833, 2021)."], "caution": "The crystal's structure or ground state is in some doubt; see the notes after the results.", "values": {"sites": {"Zn": {"Vzz_1e21_V_per_m2": 12.6, "asymmetry": 0.06, "Vzz_axis": "along c", "isotope": "67Zn", "quadrupole_coupling_size_MHz": 37.1, "highest_NQR_line_MHz": 11.1}, "Si": {"Vzz_1e21_V_per_m2": 1.75, "asymmetry": 0.23}, "P": {"Vzz_1e21_V_per_m2": 6.09, "asymmetry": 0.15}}}, "structure": {"cell": {"a": 6.854, "b": 3.959, "c": 8.396, "beta": 92.2}, "sites": [["Zn", "4i", 0.2197, 0, 0.3717], ["Si", "4i", 0.1636, 0, 0.9537], ["P", "4i", 0.1156, 0, 0.6831]], "relaxed_in": "r²SCAN", "starting_structure": "a calculated one from the Alexandria database"}, "ground_state": {"method": "r²SCAN", "program": "dft", "energy_above_hull_meV_per_atom": 91, "magnetic_order": "none"}, "notes_on_the_results": {"notes": ["The remaining notes are on the crystal's structure and ground state.", "In r²SCAN, a gap as narrow as this crystal's is often half the real one, or less."]}, "run_times": {"this_property": ["r²SCAN single point with electric field gradients (6 atoms, 384 k-points): 10 s on 4 vCPUs (Intel Xeon)."]}}